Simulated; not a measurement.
{"formula": "FeTi2O2(PO4)2", "space_group": "P2_1/c", "property": "Bader charges", "method": {"name": "r²SCAN+U (U = 2.5 eV on Fe and 1.4 eV on Ti), with Bader's analysis of the density", "program": "our DFT code", "known_error": "In our tests on over 100 crystals, our DFT code's and VASP's mean charges of an element differed by 0.01 e in the median, and by about 0.3 e at most, in perchlorates, where our DFT code's match a calculation with all the electrons."}, "notes": ["Sites are numbered by element in the order of the structure's list, and are given only where an element's atoms differ by 0.05 e or more.", "A Bader charge is not an oxidation state: in a salt it's usually smaller, and in an alloy it also counts how the atoms share the space.", "Our own script averages the atoms' charges, and gives any maximum of the density on a bond between two like atoms of a non-metal or metalloid to those atoms.", "The remaining notes are on the crystal's structure and ground state.", "In our tests on oxides, the gap in r²SCAN with a U missed measured ones by 0.5 eV on average, and was about as often too wide as too narrow.", "r²SCAN+U can choose the wrong magnetic order, or give one to a crystal that really has none."], "caution": "The crystal's structure or ground state is in some doubt; see the notes after the results.", "values": {"mean_charges_e": {"Fe": 1.55, "Ti": 2.42, "P": 3.91, "O": -1.42}, "charges_of_unlike_sites_e": {"O1": -1.53, "O2": -1.52, "O3": -1.14, "O4": -1.47, "O5": -1.46}, "mean_basin_volumes_Å3": {"Fe": 9.5, "Ti": 7.1, "P": 2.7, "O": 14.6}}, "structure": {"cell": {"a": 7.379, "b": 7.393, "c": 7.354, "beta": 119.22}, "sites": [["Fe", "2a", 0, 0, 0], ["Ti", "4e", 0.2668, 0.2239, 0.7911], ["P", "4e", 0.2475, 0.623, 0.9981], ["O", "4e", 0.0583, 0.7495, 0.9068], ["O", "4e", 0.2277, 0.0036, 0.3226], ["O", "4e", 0.2348, 0.1629, 1.0031], ["O", "4e", 0.2562, 0.5106, 0.1769], ["O", "4e", 0.441, 0.7409, 0.0778]], "relaxed_in": "r²SCAN+U (U = 2.5 eV on Fe and 1.4 eV on Ti)", "starting_structure": "a calculated one from the Materials Project"}, "ground_state": {"method": "r²SCAN+U", "program": "our DFT code", "energy_above_hull_meV_per_atom": 0, "magnetic_order": "ferromagnetic", "kind_of_order_is_decided_in_this_method": false}, "notes_on_the_results": {"notes": ["The remaining notes are on the crystal's structure and ground state.", "The magnetic order is undecided, since the lowest states are too close to rank with confidence."]}, "run_times": {"this_property": ["Our DFT code, r²SCAN+U single point with Bader charges (30 atoms, 160 k-points, spin-polarised): 2.1 min on 16 vCPUs (Intel Xeon)."]}}